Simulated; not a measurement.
{"formula": "Na4Sc3TcO8", "space_group": "R-3m", "property": "relaxed structure and formation energy", "method": {"name": "r²SCAN", "program": "dft", "known_error": "On oxides and halides in our tests, it missed measured formation enthalpies by 0.07 eV per atom and volumes by 1% on average. Its competing phases and elements may have used any of our builds. Put on one zero, their energies agreed within 0.13 meV per atom in nine of ten, but about one magnetic run in fifty ended in another state."}, "notes": ["A learned potential took the relaxation's first steps, and DFT finished it. No distortion of lower symmetry was looked for, except any that an order of spins or orbitals brings, so the crystal may be unstable against one.", "The hull is built from a list of measured and predicted phases of these elements, in the same method. Most of those were relaxed by a learned potential and then loosely by DFT, which in a few left the potential's cell as it was.", "In our tests the cohesive energies of 22 transition metals missed by 0.4 eV per atom on average, and a compound carries its elements' errors in proportion.", "The density takes Tc's mass number as 98.", "A label such as Na1 counts that element's sites, in the structure's order.", "The formation energy is relative to bcc Na, hcp Sc (ferromagnetic in r²SCAN, unlike the real metal; the moments lower that metal by about 40 meV per Sc atom), hcp Tc and O₂ molecules.", "Our list of phases has no other structure of this formula, so none was compared.", "Technetium has no stable isotope, so this crystal is radioactive.", "r²SCAN can choose the wrong magnetic order, or give one to a crystal that really has none."], "caution": "Some of these results are doubtful; see the notes after them.", "structure": {"cell": {"a": 6.253, "c": 16.226}, "sites": [["Na", "3a", 0, 0, 0], ["Na", "9e", 0.5, 0, 0], ["Sc", "9d", 0.5, 0, 0.5], ["Tc", "3b", 0, 0, 0.5], ["O", "6c", 0, 0, 0.2344], ["O", "18h", 0.1667, 0.8333, 0.5699]], "relaxed_in": "r²SCAN", "before_relaxation": {"source": "a calculated one from the Alexandria database", "space_group": "R-3m", "cell": {"a": 6.299, "c": 16.484}, "sites": [["Na", "3a", 0, 0, 0], ["Na", "9e", 0.5, 0, 0], ["Sc", "9d", 0.5, 0, 0.5], ["Tc", "3b", 0, 0, 0.5], ["O", "6c", 0, 0, 0.2341], ["O", "18h", 0.1665, 0.8335, 0.5697]]}}, "values": {"formation_energy_eV_per_atom": -2.702, "energy_above_hull_meV_per_atom": 56, "cohesive_energy_eV_per_atom": 5.54, "band_gap_eV": 0.41, "density_g_per_cm3": 4.1, "volume_Å3_per_atom": 11.45, "magnetic_order": "antiferromagnetic", "kind_of_order_is_decided_in_this_method": true, "net_moment_μB_per_formula_unit": 0.0, "dimensions_of_bonding": 3, "is_polar": false, "nearest_neighbours_Å": {"Sc–O": 2.11, "Tc–O": 2.13, "Na–O": 2.39}, "neighbours": {"Na1": "6 O at 2.39 Å [NaO₆ octahedron, angles 82 to 98°]", "Na2": "6 O (4 at 2.39 and 2 at 2.42 Å) [NaO₆ octahedron, angles 81 to 99°]", "Sc": "6 O (2 at 2.11 and 4 at 2.13 Å) [ScO₆ octahedron, angles 85 to 95°]", "Tc": "6 O at 2.13 Å [TcO₆ octahedron, angles 86 to 94°]", "O1": "3 Sc at 2.11 Å and 3 Na at 2.42 Å", "O2": "2 Sc at 2.13 Å, 1 Tc at 2.13 Å and 3 Na at 2.39 Å"}, "shortest_distances_of_other_pairs_Å": {"Na–Na": 3.13, "Sc–Sc": 3.13, "Sc–Tc": 3.13, "Na–Sc": 3.25, "Na–Tc": 3.25}, "lowest_mixture_of_other_formulas": [{"formula": "NaScO2", "space_group": "R-3m", "share_of_atoms": 0.625, "formation_energy_eV_per_atom": -3.114, "structure_is_from": "the Materials Project"}, {"formula": "Na2TcO3", "space_group": "C2/m", "share_of_atoms": 0.281, "formation_energy_eV_per_atom": -1.815, "structure_is_by_analogy": true}, {"formula": "Sc2O3", "space_group": "Ia-3", "share_of_atoms": 0.078, "formation_energy_eV_per_atom": -3.857, "structure_is_from": "the Materials Project"}, {"formula": "Tc", "share_of_atoms": 0.016}], "energy_above_that_mixture_meV_per_atom": 56}, "notes_on_the_results": {"notes": ["Through its 6 O, Na1 shares edges with 6 Na and 6 Sc, and corners with 6 Tc. Through its 6 O, Na2 shares edges with 6 Na, 4 Sc and 2 Tc, and corners with 6 Sc. Through its 6 O, Sc shares edges with 6 Na, 4 Sc and 2 Tc, and corners with 6 Na. Through its 6 O, Tc shares edges with 6 Na and 6 Sc, and corners with 6 Na.", "The starting structure's symmetry leaves electrons in a partly filled degenerate level, so strains that split it were tried too, and led to this state.", "A distortion to a lower symmetry shifts atoms by up to 0.03 Å, which is averaged out in the structure that is given. Before that averaging, Tc has 6 O (4 at 2.12 and 2 at 2.16 Å).", "Whether the band gap is direct is left open, since the calculated cell, of 32 atoms, is nearly 8 copies of a smaller one, whose bands it folds together.", "Without a U, the gap in r²SCAN of a compound with moments on an open d shell can be several times too narrow."]}, "run_times": {"relaxation_and_ground_state": ["The learned potential PET-MAD, first guess at the structure, which DFT may not use (16 atoms): 9 s on 4 vCPUs (AMD EPYC).", "r²SCAN single point, 6 runs (16 atoms): from 10 s (4×4×4 k-mesh, spin-polarised) to 30 s (4×4×4 k-mesh, spin-polarised, light settings) on 4 vCPUs (Intel Xeon), summing to 1.7 min.", "r²SCAN single point, 14 runs (spin-polarised): from 9 s (16 atoms, 120 k-points, light settings) to 64 s (32 atoms, 108 k-points) on 16 vCPUs (Intel Xeon), summing to 6.1 min.", "r²SCAN relaxation, 4 runs (spin-polarised): from 15 s (16 atoms, 6×6×6 k-mesh, 6 steps) to 77 s (16 atoms, 1,152 k-points, 2 steps) on 16 vCPUs (Intel Xeon), summing to 2.7 min.", "r²SCAN single point (16 atoms, 4×4×4 k-mesh, spin-polarised, light settings): 25 s on 4 vCPUs (Intel Xeon).", "r²SCAN single point with band energies, 2 runs (32 atoms, 108 k-points, spin-polarised): 2.2 min (bands at 193 k-points) and 2.3 min (bands at 30 k-points) on 16 vCPUs (Intel Xeon).", "Together these used 3.7 vCPU-hours."]}}